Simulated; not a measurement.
{"fragment": "CH2CH", "formula": "C2H3", "face": "ZrSi₂(021)", "about": "Part of a network of reactions for the thermal atomic layer deposition of ZrSi2 on itself. The slab was cut from the crystal at rev-vdW-DF2's lattice (a = 3.698, b = 14.789, c = 3.674 Å), and is 8.9 Å thick, with its lowest 56% of atoms held and Si outermost. In rev-vdW-DF2 it had the lowest surface energy, by only 2.8%, of 36 endings of 9 low-index faces that aren't polar, each in its smallest cell, at chemical potentials midway between those of the film's equilibria with its two neighbouring solids. In rev-vdW-DF2's tests of this slab with Cl, CO and an adatom, a finer k-mesh than the energies' moved an energy of adsorption by up to 0.02 eV (1.3%), a wider cell (where the site was the same) by 0.03 eV (2.3%), and more held layers by 0.10 eV (7.1%), where the percentages are of those energies' mean size. By rev-vdW-DF2's static energies this ending would take up more Si even at the film's Si-poor limit, so a lone fragment here binds to a face that would probably be partly covered.", "method": "Plane-wave PAW DFT. rev-vdW-DF2 made the structures and vibrations, from starts that learned potentials proposed, and r²SCAN+rVV10, optB88-vdW and RPBE are single points on those structures. optB88-vdW is close kin to rev-vdW-DF2, so their agreement shows little, and RPBE has no dispersion, so it binds large fragments too weakly. A star marks what is adsorbed. Each fragment is alone in its cell on a clean face, where a film that grows is crowded and rough. Energies are electronic, with no zero-point energy unless they say so. The slab is Zr18Si36, with its lowest 30 atoms held, in a cell of 0.92 nm² by 25 Å, with a dipole correction. Its k-mesh is 2×2 shifted for structures and 3×3 for energies, which are extrapolated from a Gaussian smearing of 0.2 eV. Each energy had a search for lower electronic states. rev-vdW-DF2's also tested for a magnet, and the other methods have spin only where it found one. Free molecules and solids were relaxed in rev-vdW-DF2 too, in cells and meshes of their own, and each method has one cutoff for them and the slab. Atoms count as bonded within 1.22 times the sum of their covalent radii plus 0.1 Å, and hollows of different stacking aren't told apart. Wavenumbers are with the slab held still, so by the reduced mass the stretch of a bond to one of its atoms is too low, by up to about half where that atom is much the lighter.", "search": "The learned potential PET-MAD relaxed 40 starts, which were made by docking it at random sites. It then tried 16 changes to the lowest. Another learned potential relaxed 96 more starts. DFT relaxed 4 of the proposed structures.", "known_errors": ["Against 9 binding energies of H, O and small molecules on Ru, Rh and Ir, derived from measurements, the mean absolute error was 0.33 eV (29% of the mean size) in rev-vdW-DF2, 0.49 (43%) in r²SCAN+rVV10, 0.33 (29%) in optB88-vdW and 0.29 (25%) in RPBE. In rev-vdW-DF2, all of them were too strong. RPBE's error is mostly that of NH₃ and two alkanes, which it binds too weakly or not at all. In rev-vdW-DF2, 7 differences between them of over 0.2 eV (0.61 on average) were 25% off, and 100% had the right sign. So rev-vdW-DF2 missed our pass mark (0.2 eV and 25%, with differences under 50% off and 85% right in sign). Trends between faces are barely tested. No measured case had a halogen, a precursor or a large ligand, or was on Mo or a compound.", "A random 75 early fragments were searched again, about three times as hard and from another seed. In rev-vdW-DF2 that found a state over 0.1 eV lower (3% of a mean formation energy) in 6 of them, by at most 0.8 eV. The larger ones among them had had about 50 to 65 starts on PET-MAD, where later ones have 112."], "formation_energy_eV": {"reaction": "2 CH4(g) → CH2CH* + 2.5 H2(g)", "rev-vdW-DF2": 1.34, "r²SCAN+rVV10": 1.51, "optB88-vdW": 1.32, "RPBE": 2.06, "range": "0.74 eV, 48% of their mean size (0.19 eV without RPBE)", "signs": "agree"}, "in_rev-vdW-DF2": {"bonded": "C to 1 Si and 1 Zr; C to 1 Zr", "bonds_to_the_slab_Å": {"C1–Si(s)": [1.87], "C1–Zr(s)": [2.54], "C3–Zr(s)": [2.76]}, "own_bonds_Å": {"C1–H2": 1.1, "C1–C3": 1.37, "C3–H4": 1.09, "C3–H5": 1.09}, "bader_charge_e": -0.87, "bader_charges_e": {"C1": -0.86, "H2": 0.05, "C3": -0.14, "H4": 0.04, "H5": 0.04}, "work_function_eV": {"clean": 4.95, "with_it": 4.6}, "d_band_centre_of_the_bonded_atoms_when_clean_eV": 1.3, "largest_move_of_a_slab_atom_Å": 0.19, "wavenumbers_cm-1": "110 177 283 312 506 566 888 930 971 1223 1334 1486 2985 3013 3100", "poses_and_their_eV_above_it_on_the_structures_mesh": [["C to 1 Si and 1 Zr; C to 1 Zr", 0.0], ["C to 1 Si and 2 Zr; H to 1 Zr; C to 1 Zr", 0.35], ["C to 2 Si and 1 Zr; C to 1 Si", 0.57]], "structure_Å": "C1 0.00 0.00 0.92; H2 -0.68 -0.80 1.24; C3 -0.13 1.23 1.51; H4 -0.85 1.39 2.32; H5 0.60 2.02 1.35; Zr(s) -1.21 1.11 -1.03; Si(s) 1.10 -0.47 -0.52"}, "run_times": ["a search for a fragment's poses with the learned potential PET-MAD (59 atoms): 112 s on 16 vCPUs (AMD EPYC).", "relaxations with a learned potential, and not DFT (59 atoms): 8 s on one shared H100.", "rev-vdW-DF2 relaxation of a slab, 5 runs (54 to 59 atoms): 18 to 79 s each on 16 vCPUs (AMD EPYC, Intel Xeon).", "rev-vdW-DF2 single point on a slab, with a search for lower electronic states, 3 runs (54 to 59 atoms): 11 to 138 s each on 16 vCPUs (AMD EPYC, Intel Xeon).", "r²SCAN+rVV10 single point on a slab, with a search for lower electronic states, 2 runs (54 to 59 atoms): 75 to 105 s each on 16 vCPUs (AMD EPYC, Intel Xeon).", "optB88-vdW single point on a slab, with a search for lower electronic states, 2 runs (54 to 59 atoms): 50 to 56 s each on 16 vCPUs (Intel Xeon).", "RPBE single point on a slab, with a search for lower electronic states, 2 runs (54 to 59 atoms): 16 to 32 s each on 16 vCPUs (AMD EPYC).", "rev-vdW-DF2 force constants of an adsorbate by finite differences in the DFT code (59 atoms): 315 s on 16 vCPUs (Intel Xeon)."]}